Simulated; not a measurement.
{"formula": "LiH2C5O4", "space_group": "P-1", "property": "lattice thermal conductivity", "of": {"temperature_K": 300}, "method": {"name": "the phonons' Boltzmann equation with three-phonon, four-phonon and isotope scattering, and wave-like tunnelling between branches, on forces from r²SCAN", "program": "The DFT code, and phono3py 4.13, with our own scripts for the force constants, the four-phonon rates and the isotopes' scattering", "known_error": "In our test of r²SCAN near 300 K on 44 crystals that are bonded in three dimensions, it lay typically 13% above single crystals' measured values and 50% above polycrystals', and one in ten was off by a factor of 2. None of those was a metal or a magnet, or held hydrogen. Our first tests had four-phonon rates from the quartic constants alone. With this record's method, on r²SCAN's or r²SCAN+rVV10's forces from the DFT code, 68 crystals' conductivities near 300 K lay a median of 12% above their measured values, and missed them by a factor of 1.3 on average. Most of those have no molecular ion."}, "notes": ["The conductivity is a mean over directions, for the perfect lattice as it is at 0 K, whether or not that survives to this temperature.", "The force constants were fitted to the forces in 142 randomly displaced supercells, with Born charges found by perturbation theory with r²SCAN.", "The strongest bonds set the cubic forces' share, which says little of a loosely held atom.", "The carriers' medians are weighted by the heat that each mode carries, and that of the free path needn't be the product of the other two. These medians follow whichever modes still carry the heat, so more scattering can raise them.", "The carriers' speed along a direction is only its part that way, and the figures that name no direction are of the mean.", "Branches are counted from the lowest at each wavevector.", "The phonons' mesh has 225 wavevectors, and a listed mode's share of the heat is that of all its equivalent wavevectors together. The modes nearest Γ also stand for the longer waves that the mesh misses, so their shares, and those of the lowest frequencies, depend on the mesh. The four-phonon rates are sampled at random, so the lifetime and share of a mode that is scattered mostly that way can be far off.", "Tunnelling between branches is in the conductivity, and is left out of the shares of the heat and of the medians.", "Hydrogen's zero-point motion is large, and its effect on the force constants is left out. In our test, r²SCAN gave LiH 1.5 times its measured conductivity, and NaH 3 times a pressed pellet's.", "An element's sites are numbered in the order in which the structure lists them.", "Wavevectors q are in the reciprocal axes of the conventional cell.", "The remaining notes are on the crystal's structure and ground state.", "The gap in r²SCAN is typically 20 to 30% too narrow, by our tests."], "structure": {"cell": {"a": 5.067, "b": 7.146, "c": 7.271, "alpha": 83.01, "beta": 75.9, "gamma": 81.79}, "sites": [["Li", "2i", 0.2494, 0.0308, 0.387], ["H", "2i", 0.1775, 0.1654, 0.0439], ["H", "2i", 0.3523, 0.4382, 0.3339], ["C", "2i", 0.0985, 0.3135, 0.0262], ["C", "2i", 0.1472, 0.6208, 0.8538], ["C", "2i", 0.2501, 0.4278, 0.8815], ["C", "2i", 0.2762, 0.7684, 0.7056], ["C", "2i", 0.4934, 0.6768, 0.2317], ["O", "2i", 0.1217, 0.8976, 0.6405], ["O", "2i", 0.2997, 0.5827, 0.3378], ["O", "2i", 0.4643, 0.2412, 0.3427], ["O", "2i", 0.467, 0.8507, 0.2205]], "relaxed_in": "r²SCAN", "starting_structure": "a measured one from the Crystallography Open Database"}, "values": {"conductivity_W_per_m_K": 2.1, "conductivity_by_axis_W_per_m_K": {"a": 1.6, "b": 2.7, "c": 1.4}, "principal_conductivities_W_per_m_K": [0.72, 2.3, 3.2], "isotopically_pure_conductivity_W_per_m_K": 2.1, "conductivity_in_100_nm_grains_W_per_m_K": 1.8, "conductivity_by_axis_within_one_100_nm_grain_W_per_m_K": {"a": 1.3, "b": 2.3, "c": 1.2}, "frequency_below_which_heat_is_carried_in_100_nm_grains_cm-1": {"50%": 56, "90%": 336}, "percent_of_heat_by_the_lowest_three_branches_in_100_nm_grains": 65, "lattice_thermal_diffusivity_mm2_per_s": 1.1, "isochoric_heat_capacity_MJ_per_m3_K": 1.81, "heat_carriers": {"median_free_path_nm": 12, "median_speed_km_per_s": 2.4, "median_lifetime_ps": 4.5, "percent_of_heat_capacity_that_carries_half_the_heat": 1.3}, "heat_carriers_along_the_best_direction": {"median_speed_km_per_s": 2.1, "median_lifetime_ps": 4.5, "percent_of_heat_capacity_that_carries_half_the_heat": 0.94}, "heat_carriers_along_the_worst_direction": {"median_speed_km_per_s": 1.2, "median_lifetime_ps": 4.6, "percent_of_heat_capacity_that_carries_half_the_heat": 0.73}, "frequency_below_which_heat_is_carried_cm-1": {"50%": 51, "90%": 300}, "percent_of_heat_by_frequency_cm-1": {"0 to 50": 48, "50 to 100": 27, "100 to 150": 4, "150 to 200": 5, "200 to 250": 2, "250 to 300": 4, "300 to 350": 3, "350 to 400": 4, "over 400": 4}, "percent_of_heat_by_branch": {"1": 19, "2": 29, "3": 22, "4": 3, "5": 2, "6": 2, "7 to 72": 23}, "modes_that_carry_the_most_heat": [{"branch": 3, "at": "q = (0, 0, 1/5)", "equivalent_wavevectors": 2, "frequency_cm-1": 48, "speed_km_per_s": 5.3, "lifetime_ps": 9.1, "percent_of_heat": 4.2}, {"branch": 3, "at": "q = (1/9, 0, 0)", "equivalent_wavevectors": 2, "frequency_cm-1": 37, "speed_km_per_s": 5.0, "lifetime_ps": 12, "percent_of_heat": 3.7}, {"branch": 2, "at": "q = (0, 1/5, 0)", "equivalent_wavevectors": 2, "frequency_cm-1": 36, "speed_km_per_s": 3.8, "lifetime_ps": 13, "percent_of_heat": 3.3}, {"branch": 2, "at": "q = (1/9, 0, 0)", "equivalent_wavevectors": 2, "frequency_cm-1": 26, "speed_km_per_s": 3.4, "lifetime_ps": 20, "percent_of_heat": 2.8}, {"branch": 3, "at": "q = (1/9, 0, 1/5)", "equivalent_wavevectors": 2, "frequency_cm-1": 40, "speed_km_per_s": 4.3, "lifetime_ps": 9.0, "percent_of_heat": 2.6}, {"branch": 2, "at": "q = (0, 0, 1/5)", "equivalent_wavevectors": 2, "frequency_cm-1": 30, "speed_km_per_s": 3.5, "lifetime_ps": 11, "percent_of_heat": 2.2}, {"branch": 3, "at": "q = (0, 1/5, 0)", "equivalent_wavevectors": 2, "frequency_cm-1": 51, "speed_km_per_s": 5.0, "lifetime_ps": 5.0, "percent_of_heat": 2.1}, {"branch": 1, "at": "q = (1/9, 0, 0)", "equivalent_wavevectors": 2, "frequency_cm-1": 18, "speed_km_per_s": 2.4, "lifetime_ps": 30, "percent_of_heat": 2.0}], "heat_capacity_weighted_anharmonic_linewidth_percent_of_frequency": 2.5, "cubic_forces_at_classical_thermal_displacements_percent_of_harmonic": 12, "four_phonon_percent_of_heat_carrying_phonons_scattering": 16, "tunnelling_percent_of_conductivity": 15}, "ground_state": {"method": "r²SCAN", "program": "dft", "energy_above_hull_meV_per_atom": 135, "magnetic_order": "none"}, "notes_on_the_results": {"notes": ["The isotopes' scattering is by Tamura's formula, with each atom's density of modes from our own sum over 13,888 wavevectors, in place of phono3py's widths.", "The four-phonon rates are our own sum of the golden rule. Beside the quartic constants, their amplitude has the cubic ones in second order, which cancel much of the quartic term where stiff bonds swing.", "Resonances, which the three-phonon rates already count, are subtracted from the four-phonon ones, and a rate that then falls below zero is set to zero.", "The direction of the lowest principal value lies 34° from c.", "The conductivity would be 18% higher without four-phonon scattering, and 1% lower in the relaxation-time approximation.", "Our own correction for the longest sound waves, which phono3py's mesh samples poorly, gives 14% of the conductivity.", "The grains' walls are taken to scatter every phonon. The conductivity in grains includes 0.32 W/(m K) of tunnelling, which was calculated again with the walls' scattering added to the modes' widths. The values by axis within one grain include tunnelling.", "Tunnelling isn't calculated again for the mean values without four-phonon scattering and with one isotope of each element, but is held at 0.32 W/(m K).", "By the fitted force constants, the lowest optical mode at Γ is 76 cm⁻¹, with 72% of its kinetic energy on O (26% on O2 and 17% on O3) and 25% on C; and the lowest mode of the waves that double the cell, at q = (0, 0, 1/2), is 36 cm⁻¹, with 68% of its kinetic energy on O (18% on O3 and 17% on O4) and 24% on C (10% on C4). Under 40 cm⁻¹ the fit can be off by tens of cm⁻¹, and can hide a weak instability. A mode can be low because its atoms are heavy, so these shares needn't show which atom is held most loosely.", "A separate calculation of its harmonic spectrum, by frozen waves, found no imaginary mode at its own wavevectors."]}, "run_times": {"this_property": ["Drawing of randomly displaced supercells: 4 s on 4 vCPUs (AMD EPYC).", "r²SCAN single point, 144 runs: from 5 s (96 atoms, 4 k-points) to 16 s (120 atoms, 2×2×2 k-mesh) on 16 vCPUs (AMD EPYC), summing to 21 min.", "r²SCAN single point, 2 runs (72 atoms, 4 k-points): 11 s each on 4 vCPUs (AMD EPYC).", "r²SCAN DFPT permittivity and Born charges with their ground state (24 atoms, 40 k-points, further k-points of its own for the field's response): 17 s on 16 vCPUs (AMD EPYC).", "phono3py and our own script, phonon Boltzmann transport with three-phonon scattering and randomly sampled four-phonon processes, after a fit of force constants to given forces (24 atoms, 225 three-phonon q-points): 38 min on 16 vCPUs (AMD EPYC).", "Together these used 16 vCPU-hours."]}}